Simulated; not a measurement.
{"formula": "ScAl3N4", "space_group": "Cm", "property": "Seebeck coefficient against doping and temperature", "of": {"carriers": "holes"}, "method": {"name": "Boltzmann equation at a constant relaxation time, on r²SCAN's bands with spin–orbit coupling", "program": "The DFT code and BoltzTraP2 26.3.1"}, "notes": ["BoltzTraP2 interpolated the bands from 371 k-points that symmetry leaves distinct, and misses further points near the edges by about 1 meV.", "Each mass is that of one parabolic band with as many holes and the same conductivity or Seebeck coefficient.", "The values without an axis are for grains of all orientations side by side. In so low a symmetry the axes are the conductivity's principal ones, which are found anew at each doping and temperature.", "While one sign of carrier conducts, the coefficient depends on how the relaxation time changes with energy, and not on its length. The second set of values has scattering in proportion to the density of states, which in doped crystals missed measurements by more, nearly always falling short, and sometimes had the wrong sign.", "Doping only moves the Fermi level in the static crystal's bands, which is crude at 10²¹ per cm³. Phonon drag and polarons are left out, and whether the crystal can be so doped or so heated isn't calculated.", "The remaining notes are on the crystal's structure and ground state.", "The gap in r²SCAN is typically 20 to 30% too narrow, by our tests."], "caution": "Some of these results are doubtful; see the notes after them.", "structure": {"cell": {"a": 11.564, "b": 3.205, "c": 5.596, "beta": 118.94}, "sites": [["Sc", "2a", 0, 0, 0], ["Al", "2a", 0.2402, 0, 0.8994], ["Al", "2a", 0.4946, 0, 0.4882], ["Al", "2a", 0.7479, 0, 0.4151], ["N", "2a", 0.052, 0, 0.6956], ["N", "2a", 0.3007, 0, 0.2941], ["N", "2a", 0.5628, 0, 0.2479], ["N", "2a", 0.7946, 0, 0.7943]], "relaxed_in": "r²SCAN", "starting_structure": "an ordered model of a disordered alloy, made by putting other elements into a structure from the Materials Project or the Crystallography Open Database and relaxing it with the learned potential PET-OMat"}, "values": {"net_doping_per_cm3": [1e+18, 1e+19, 1e+20, 1e+21], "seebeck_coefficient_microvolt_per_K": {"300 K": [746, 548, 351, 168], "600 K": [829, 631, 433, 238], "900 K": [868, 670, 472, 274]}, "seebeck_coefficient_with_scattering_by_density_of_states_microvolt_per_K": {"300 K": [687, 489, 293, 114], "600 K": [777, 579, 381, 190], "900 K": [827, 629, 431, 236]}, "seebeck_coefficient_by_axis_microvolt_per_K": {"best conducting": {"300 K": [745, 547, 350, 164], "600 K": [817, 619, 420, 224], "900 K": [849, 650, 452, 254]}, "second": {"300 K": [724, 525, 328, 140], "600 K": [816, 618, 420, 229], "900 K": [881, 683, 485, 320]}, "third": {"300 K": [851, 653, 457, 269], "600 K": [906, 708, 509, 307], "900 K": [918, 720, 521, 292]}}, "conductivity_over_relaxation_time_1e18_per_ohm_m_s": {"300 K": [0.007, 0.07, 0.7, 6.5], "600 K": [0.0055, 0.054, 0.54, 5.2], "900 K": [0.0043, 0.043, 0.43, 4.2]}, "conductivity_over_relaxation_time_by_axis_1e18_per_ohm_m_s": {"best conducting": {"300 K": [0.015, 0.15, 1.5, 14], "600 K": [0.011, 0.11, 1.1, 10], "900 K": [0.008, 0.08, 0.8, 7.6]}, "second": {"300 K": [0.005, 0.05, 0.49, 4.2], "600 K": [0.0032, 0.032, 0.32, 2.9], "900 K": [0.0025, 0.025, 0.25, 2.4]}, "third": {"300 K": [0.0013, 0.013, 0.13, 1.7], "600 K": [0.0023, 0.023, 0.23, 2.4], "900 K": [0.0024, 0.024, 0.24, 2.4]}}, "fermi_level_below_the_valence_band_top_eV": {"300 K": [-0.16, -0.1, -0.04, 0.03], "600 K": [-0.38, -0.26, -0.14, -0.02], "900 K": [-0.63, -0.45, -0.27, -0.09]}, "conductivity_mass_in_electron_masses": {"300 K": [4.0, 4.0, 4.0, 4.3], "600 K": [5.2, 5.2, 5.2, 5.4], "900 K": [6.5, 6.5, 6.5, 6.8]}, "seebeck_mass_in_electron_masses": {"300 K": [7.1, 7.1, 7.1, 7.2], "600 K": [6.7, 6.7, 6.7, 6.6], "900 K": [6.1, 6.1, 6.1, 5.9]}, "highest_power_factor_over_relaxation_time_1e10_W_per_m_K2_s": {"300 K": 18, "600 K": 29, "900 K": 31}, "doping_at_that_power_factor_per_cm3": {"300 K": 1e+21, "600 K": 1e+21, "900 K": 1e+21}, "seebeck_coefficient_at_that_power_factor_microvolt_per_K": {"300 K": 168, "600 K": 238, "900 K": 274}, "gap_of_these_bands_eV": 4.26}, "ground_state": {"method": "r²SCAN", "program": "dft", "energy_above_hull_meV_per_atom": 157, "magnetic_order": "none"}, "notes_on_the_results": {"notes": ["The bands have a gap of 4.26 eV, against a gap of 4.26 eV without spin–orbit coupling.", "Within 0.3 eV of their top, the valence bands have maxima at the zone-boundary point k = (0.5, 0.5, −0.5) (one valley), at the zone-boundary point k = (0, 0, 0.5) (one valley, 0.05 eV lower), at the zone-boundary point k = (0, 0, 0.5) (one valley, 0.16 eV lower), at a point near k = (0.99, 0.44, −0.5) (2 valleys, with one spin, 0.24 eV lower) and further off at other points. Here k is in the reciprocal axes of the conventional cell. Valleys with a barrier of under 15 meV between them count as one. Where the coupling parts the spins, a valley that is named for a point may lie beside it.", "The highest power factor is sought among the dopings of 10¹⁷ to 10²¹ per cm³ that give the coefficient the carriers' own sign, and leave the Fermi level within 0.5 eV of the gap. At 300, 600 and 900 K it is still rising at one of those limits."], "on_the_method": {"known_error": "In our only tests with gaps over 1 eV in r²SCAN, on three oxides and TiCoSb, whose gaps reach 2.2 eV, it fell short of all 14 measured coefficients, typically by a third."}}, "run_times": {"this_property": ["r²SCAN+SOC single point with band energies, 3 runs (8 atoms, 96 k-points): from 9 s (bands at 226 k-points) to 12 s (bands at 137 k-points) on 16 vCPUs (AMD EPYC), summing to 31 s.", "BoltzTraP2, band interpolation and Boltzmann transport (8 atoms, 20 bands, 371 irreducible k-points): 24 s on 4 vCPUs (AMD EPYC).", "BoltzTraP2, band interpolation and search for valleys (8 atoms, 20 bands, 371 irreducible k-points): 10 s on 4 vCPUs (AMD EPYC).", "Together these used 11 vCPU-minutes."]}}